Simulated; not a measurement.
{"property": "migration barrier of a dopant or an impurity", "host": "GaP", "host_structure": "zinc-blende", "guest": "Be", "defect": "interstitial Be", "charge": 2, "unpaired_electrons": 0, "choice_of_charge": "Only this charge was tried. It needn't be the stable one at a given Fermi level.", "definition": "The highest point of the lowest path that was found on which the guest can travel without end in at least one direction, counted from the defect's lowest form (a form is a relaxed local minimum), at a fixed charge and spin. As for diffusion in equilibrium, the path needn't pass through that form, though a guest that starts there has to get out of it first. The guest may take a host atom's site while that atom stays beside it (within 3.3 Å for the lowest form, unless the path has a lower one, and about 4.7 Å on the way, or 0.3 Å more in the larger cell). It leaves out the energy to form the defect, and any trapping at others.", "method": "Plane-wave PAW DFT in our DFT code, on the host's r²SCAN lattice, with the supercell fixed and all atoms free. Forms were relaxed from many starts and joined by climbing-image elastic bands, in r²SCAN at 420 eV, in 64 sites with 2×2×2 k-points. The search then went on from its low forms and hops in 216 sites with one mean-value k-point. In all it took 41 relaxations and 12 bands in r²SCAN. r²SCAN's barrier is from single points on the deciding structures, at 520 eV with 2×2×2 k-points. HSE06's adds to each of those the change from r²SCAN to HSE06 in the 64-site cell, where both relaxed the forms and the bands. HSE06 had no search of its own. The barrier has no spin polarisation. Single points at 420 eV, with the searches' k-points, then tested the lowest form and the highest saddle against r²SCAN's triplet and, if that lay under 2.5 eV above, against a start with opposite spins. Warnings about magnetism can come from those. A charged cell has a uniform background, and no correction, which would nearly cancel in a barrier. There is no zero-point, thermal, spin–orbit or added dispersion term.", "known_errors": "Against measured barriers of interstitials, r²SCAN missed 13 in covalent semiconductors, mostly silicon, by 0.11 eV on average (at worst 0.75 too low); 5 of H, Li and He in TiO₂, SnO₂ and In₂O₃ by 0.42 eV on average (at worst 1.15 too low); and 10 loosely measured ones, most in nitrides, by 0.43 eV on average (at worst 1.15 too low). HSE06 did about as well. None was of a halogen or in HfO₂, ZrO₂ or Al₂O₃, and a measured barrier can include trapping or be along a harder direction. The search can miss a lower form or path. A second one, with other random starts and twice the effort, moved 3 of 97 barriers by over 0.1 eV. VASP, on the same structures, came within 0.02 eV of 18 r²SCAN barriers of closed-shell defects in hosts with a gap, on average, and 0.11 at worst.", "migration_barrier_eV": {"r2SCAN": 0.97, "HSE06": 0.98}, "r2SCAN_barrier_is_for_travel": "in all three dimensions", "directions": {"about": "These are r²SCAN's as relaxed, and those by extent count from form A. Directions and planes are in the conventional cell, and stand for their equivalents, which together may span more dimensions than one path does. All but the lowest had a lighter search, and so are upper bounds.", "r2SCAN_barriers_by_extent_of_travel_eV": {"in all three dimensions": 0.97}}, "path": {"about": "Structures and energies here are r²SCAN's as relaxed, before the final single points, and energies count from form A. A letter stands for all of a form's copies by symmetry, and a hop may be taken either way. Up to five of the lowest forms are listed, with those on the path. Other atoms than those named may lie well off their sites.", "forms": {"A": {"r2SCAN_energy_eV": 0.0, "is": "Be between the sites. Nearest to the guest are 4 P at 2.30 to 2.32 Å and 6 Ga at 2.82 to 2.83 Å."}, "B": {"r2SCAN_energy_eV": 0.97, "is": "Be between the sites. Nearest to the guest are 1 Ga at 2.21 Å, 3 P at 2.34 to 2.35 Å and 3 Ga at 2.68 to 2.69 Å."}, "C": {"r2SCAN_energy_eV": 1.37, "is": "Be on a site of Ga, with a displaced Ga atom 2.7 Å from it. Nearest to the guest are 4 P at 2.17 to 2.36 Å and 1 Ga at 2.69 Å."}}, "hops": [{"hop": 1, "between": ["A", "A"], "largest_moves": "Be by 3.9 Å", "r2SCAN_energies_along_it_eV": [0.0, 0.19, 0.73, 0.97, 0.8, 0.35, 0.11, 0.0], "is_the_highest": true}], "a_sequence_of_hops_that_repeats": [1], "at_the_highest_saddle": "Nearest to the guest are 1 Ga at 2.22 Å, 3 P at 2.31 to 2.46 Å and 3 Ga at 2.64 to 2.76 Å."}, "r2SCAN_as_relaxed_by_sites_in_the_supercell_eV": {"64": 0.93, "216": 0.97, "64, for the larger cell's form and saddle": 0.93}, "structures": {"about": "The cells are the host's r²SCAN ones. The atoms are those within 4.5 Å of the guest, in Å from it, as r²SCAN relaxed them. The saddle needn't lie beside the lowest form.", "space_group": "F-43m (216)", "conventional_cell_ang": [[5.451, 0.0, 0.0], [0.0, 5.451, 0.0], [0.0, 0.0, 5.451]], "supercell_ang": [[0.0, -16.353, 0.0], [-16.353, 0.0, 0.0], [0.0, 0.0, -16.353]], "lowest_form": ["Be 0.00 0.00 0.00", "P 1.32 1.34 1.32", "P 1.32 -1.32 -1.34", "P -1.34 -1.32 1.32", "P -1.34 1.34 -1.34", "Ga -0.01 0.01 2.82", "Ga 2.82 0.01 -0.01", "Ga -0.01 -2.82 -0.01", "Ga -0.01 2.83 -0.01", "Ga -0.01 0.01 -2.83", "Ga -2.83 0.01 -0.01"], "highest_saddle": ["Be 0.00 0.00 0.00", "Ga 1.22 -1.22 1.40", "P 2.28 0.33 -0.19", "P -0.33 -2.28 -0.19", "P -0.34 0.33 2.41", "Ga 0.97 1.82 -1.65", "Ga -1.82 -0.97 -1.65", "Ga -1.79 1.79 1.11", "P -0.38 0.37 -2.95", "P -0.38 3.12 -0.23", "P -3.13 0.38 -0.23", "Ga 3.70 -1.03 -1.60", "Ga 1.02 -3.71 -1.60", "Ga 3.70 1.75 1.18", "Ga -1.75 -3.70 1.18", "Ga 1.02 1.74 3.85", "Ga -1.74 -1.02 3.85", "P 2.52 -2.52 2.67", "P 2.36 -2.37 -2.97"]}, "warnings_in_any_run_including_those_set_aside": {"cutoff_below_recommended": "The cutoff of 420 eV is below the recommended 500 eV.", "neb_end_point": "The last end point is at least 0.674 eV higher than another geometry on the same side of the energy maximum, so the barrier from this end point is underestimated.", "lost_moment": "An atom or the cell lost its initial magnetic moment."}, "run_times": ["a first look at one charge, with several r²SCAN relaxations side by side, in our DFT code (65 atoms): 402 s on 16 vCPUs (AMD EPYC).", "a stretch of the search, which is many r²SCAN relaxations and elastic bands, in our DFT code, 2 runs (65 to 217 atoms): 1,833 to 3,365 s each on 16 vCPUs (AMD EPYC).", "r²SCAN single point, in our DFT code, 2 runs (65 atoms): 42 s each on 16 vCPUs (AMD EPYC).", "r²SCAN single point, at the higher cutoff and on the finer mesh, in our DFT code, 2 runs (217 atoms): 300 to 331 s each on 16 vCPUs (AMD EPYC).", "relaxations in r²SCAN and then in HSE06, in our DFT code (65 atoms): 180 s on 16 vCPUs (AMD EPYC).", "elastic bands in r²SCAN and then in HSE06, with their ends' relaxations, in our DFT code (65 atoms): 861 s on 16 vCPUs (AMD EPYC).", "HSE06 single point, in our DFT code (65 atoms): 135 s on 16 vCPUs (AMD EPYC).", "r²SCAN single points that test a closed shell against spin-polarised states, in our DFT code (217 atoms): 640 s on 16 vCPUs (AMD EPYC).", "r²SCAN and HSE06 single points that test a closed shell against spin-polarised states, in our DFT code, 2 runs (65 atoms): 832 to 841 s each on 16 vCPUs (AMD EPYC)."]}